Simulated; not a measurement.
{"property": "XPS core-level shifts at a defect", "host": "wurtzite AlN", "formula": "AlN", "space_group": "P6_3mc", "defect": "Ge on a site of N", "symbol": "Ge_N(-1)", "charge": -1, "series": ["Core-level shifts of Ge in wurtzite AlN", "Core-level shifts of the host's atoms around a guest on a site of N in wurtzite AlN"], "method": "Every value is calculated by DFT, and not measured, in the plane-wave PAW program VASP 6.6.1. The cell has 160 sites, on a lattice from r²SCAN in our DFT code, with one mean-value k-point, a cutoff of 410 eV, a finer grid for the density than usual and the PAW files Al_GW, Ge_d_GW and N. The start is the lowest state of this charge in an earlier search of many sites, shapes and spins, in r²SCAN and HSE06. Its relaxation is in the meta-GGA r²SCAN, as a closed shell. That state's bonds, charges and core levels are used to choose at most three atoms, within 5.5 Å of the defect. On that structure, r²SCAN, the screened hybrid HSE06 and the GGA PBEsol give each one's binding energy as the difference of two total energies (ΔSCF), without and with a whole core hole. Its electron leaves the cell, the valence electrons relax, and the atoms and the other core electrons are held. The hole has no spin, and there is no spin–orbit coupling. Such an energy holds a constant of the PAW file, so only its shift is given, from a reference in the same supercell. Our own code aligns each cell with the perfect one by its far atoms' core levels, and takes out the potential of a charged defect's images, as Kumagai and Oba's point charges (Phys. Rev. B 89, 195205) in the crystal's calculated static permittivity. Bader charges are from critic2, with the smooth valence density summed in the whole density's basins, so they can differ from all-electron ones. The warm-ups start from neutral atoms' density, which in a charged cell draws a harmless warning from VASP's mixer (BRMIX).", "definitions": "A positive shift is to a higher binding energy. It's that between two peaks of one sample, with one Fermi level, in the limit of few defects. A defect that moves the Fermi level also moves all the peaks together, which isn't counted. A charged defect's own potential is counted, with no screening by free carriers or by a nearby defect of the other sign. The initial-state part is from the Kohn–Sham core level in the ground state, and the screening part is the rest, which is negative where the electrons screen the hole better than at the reference. The final state is the one that an SCF with a closed shell reached, and there are no satellites, widths or intensities. Few atoms lie beside a dilute defect, so a shift doesn't show that its peak could be seen. A small v is a vacancy.", "lab_check": "This method missed its lab check, whose mark was a mean miss of 25%. On 36 shifts of a host's atom with one or two known bonds changed, r²SCAN's mean miss was 0.63 eV, or 56% of the measured shifts' mean size (59% in HSE06 and 52% in PBEsol). Of the 34 that were measured at 0.3 eV or more, it gave 33 the right sign and 1 almost no shift, but it gave the smaller shift of Si–H in silicon the wrong sign. All are lines of O, C, Si, Ge or As, so no metal's line was checked, and none was measured at a lone defect in a bulk crystal. They are of the same bond at a surface, at an interface or in a film, where its strain, screening and charge differ. Our shift was too large in 13 of the 14 where our defect was charged (mostly O–H), and too small in 15 of the 22 where it was neutral. On 6 shifts between two forms of a guest, mostly in heavily doped or implanted samples, r²SCAN's mean miss was 2.55 eV (89%), with every sign right. Most of that miss is from two shifts in SiO₂ between forms of opposite charge, which it made about 2.5 times too large.", "known_error": "In our tests in r²SCAN, a cell about twice as large moved 35 shifts at 16 charged defects by a mean 0.02 eV (1.5% of their mean size) and at most 0.08, and 12 shifts at 6 neutral ones by a mean 0.04 eV (6%) and at most 0.15, at a deep defect in silicon. A cutoff of 600 eV with harder PAW files for the light elements moved 20 shifts by a mean 0.01 eV (0.7%). Like atoms' core levels in the perfect cells differ by up to 0.04 eV, and mostly by under 0.01, so a shift of under 0.1 eV means little. Searching 47 defects again, with three times the random moves, found a state that was over 0.1 eV lower at 5 of their 154 stable charges (3%), all in oxides.", "notes": ["In our tests on a few gas molecules, the frozen core of this PAW file for Al put two Al 2p shifts a mean 0.15 eV (12%) off all-electron ΔSCF's in PySCF."], "lines": [{"line": "Ge 2p", "atom": "Ge1", "which": "the defect's own Ge", "neighbours_in_r²SCAN": "4 Al at 2.20 to 2.23 Å", "Bader_charge_in_r²SCAN_e": -2.71, "against": "the line of Ge_Al(+1) in the same crystal", "shift_eV": {"r²SCAN": -5.83, "HSE06": -5.9, "PBEsol": -5.42}, "agreement_between_methods": "The three methods agree on the sign. They span 0.48 eV, or 8% of their mean size.", "parts_in_r²SCAN_eV": {"initial_state": -4.74, "screening": -1.09}, "alignment_and_images_included_in_r²SCAN_eV": -0.78, "reference_sites_in_r²SCAN": [{"neighbours": "4 N at 1.87 to 1.88 Å", "Bader_charge_e": 2.03}]}, {"line": "Al 2p", "atom": "Al3", "which": "the Al whose bonds the defect changes most, or one of several such, which is on or near a site of its own, 2.2 Å from the nearest part of the defect", "neighbours_in_r²SCAN": "3 N at 1.89 to 1.90 Å and 1 Ge at 2.20 Å", "Bader_charge_in_r²SCAN_e": 2.33, "against": "the line of Al in the perfect crystal", "shift_eV": {"r²SCAN": -1.46, "HSE06": -1.44, "PBEsol": -1.35}, "agreement_between_methods": "The three methods agree on the sign. They span 0.11 eV, or 8% of their mean size.", "parts_in_r²SCAN_eV": {"initial_state": -1.07, "screening": -0.39}, "alignment_and_images_included_in_r²SCAN_eV": -0.36, "reference_sites_in_r²SCAN": [{"neighbours": "4 N at 1.89 to 1.90 Å", "Bader_charge_e": 2.41}]}, {"line": "N 1s", "atom": "N9", "which": "of the N at and around the defect, the one with the largest initial-state shift, which is on or near a site of its own, 3.2 Å from the nearest part of the defect", "neighbours_in_r²SCAN": "4 Al at 1.85 to 1.90 Å", "Bader_charge_in_r²SCAN_e": -2.42, "against": "the line of N in the perfect crystal", "shift_eV": {"r²SCAN": -0.72, "HSE06": -0.72, "PBEsol": -0.7}, "agreement_between_methods": "The three methods agree on the sign. They span 0.02 eV, or 3% of their mean size.", "parts_in_r²SCAN_eV": {"initial_state": -0.66, "screening": -0.06}, "alignment_and_images_included_in_r²SCAN_eV": -0.35, "reference_sites_in_r²SCAN": [{"neighbours": "4 Al at 1.89 to 1.90 Å", "Bader_charge_e": -2.41}]}], "structure_in_r²SCAN": {"shape": "One Ge lies on a 4-fold site of N, with 4 Al at 2.20 to 2.23 Å.", "largest_force_eV_per_Å": 0.03, "triplet_above_the_closed_shell_at_this_structure_and_k_point_eV": 3.74, "nearest_and_most_shifted_atoms": {"columns": "atom, x, y and z (Å from the defect's middle), Bader charge (e), and initial-state shift (eV; Al 2p, Ge 2p and N 1s) from its own site in the perfect crystal, or for one of the defect's own atoms from its reference", "rows": ["Ge1 0.000 0.000 0.000 -2.71 -4.74", "Al2 1.795 1.047 0.709 +2.33 -1.07", "Al3 -1.793 1.049 0.711 +2.33 -1.07", "Al4 0.002 -2.081 0.707 +2.33 -1.05", "Al5 0.001 0.007 -2.232 +2.34 -0.82", "Al6 0.000 0.004 2.918 +2.42 -0.03", "N7 0.003 -1.857 -2.617 -2.42 -0.65", "N8 0.001 -1.896 2.594 -2.43 -0.60", "N9 -1.610 0.938 -2.619 -2.42 -0.66", "N10 1.612 0.939 -2.618 -2.42 -0.65", "N11 -3.215 0.031 0.003 -2.42 -0.61", "N12 3.216 0.026 0.003 -2.42 -0.60", "N13 1.642 0.956 2.597 -2.43 -0.60", "N14 -1.640 0.960 2.599 -2.43 -0.60", "N15 -1.595 -2.803 0.002 -2.42 -0.58", "N16 1.598 -2.806 0.001 -2.42 -0.57"]}, "references": {"Ge_Al(+1)": "One Ge lies on a 4-fold site of Al, with 4 N at 1.87 to 1.88 Å."}, "primitive_cell_Å": ["3.1071 0.0000 0.0000", "-1.5536 2.6908 0.0000", "0.0000 0.0000 4.9789"], "supercell_matrix": [[-4, 0, 0], [1, -2, 2], [2, 5, 0]], "nearest_image_Å": 12.4}, "run_times": ["r²SCAN relaxation in VASP, with core levels and a triplet's single point, 2 runs (160 atoms): 377 to 413 s each on 16 vCPUs (AMD EPYC).", "r²SCAN relaxation of the perfect cell in VASP, with core levels (160 atoms): 212 s on 16 vCPUs (AMD EPYC).", "r²SCAN single point in VASP, and its Bader charges in critic2, 3 runs (160 atoms): 326 to 461 s each on 16 vCPUs (AMD EPYC, Intel Xeon).", "r²SCAN single points without a core hole and with each, in VASP, from a semilocal warm-up, 4 runs (160 atoms): 349 to 649 s each on 16 vCPUs (AMD EPYC, Intel Xeon).", "HSE06 single point without a core hole, in VASP, from a semilocal warm-up, 3 runs (160 atoms): 705 to 924 s each on 16 vCPUs (AMD EPYC, Intel Xeon).", "HSE06 single point with a core hole, in VASP, from a semilocal warm-up, 6 runs (160 atoms): 332 to 762 s each on 16 vCPUs (AMD EPYC, Intel Xeon).", "PBEsol single points without a core hole and with each, in VASP, from a semilocal warm-up, 4 runs (160 atoms): 110 to 415 s each on 16 vCPUs (AMD EPYC).", "PBEsol single point without a core hole, in VASP, from a semilocal warm-up (160 atoms): 184 s on 16 vCPUs (AMD EPYC)."]}